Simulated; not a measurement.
{"material": "HfIr3", "space_group": "Pm-3m (221)", "method": "Plane-wave PAW DFT in our DFT code, on a perfect, fully ordered crystal, which may really be disordered, or stable only at another pressure or temperature. The main method, r²SCAN, relaxed it at 0 K within its space group, and searched its primitive cell for a lower electronic or magnetic state. Its Fermi surface is in r²SCAN, PBEsol, LAK (the meta-GGA of Lebeda, Aschebrock and Kümmel), HSE06 and r²SCAN with spin–orbit coupling, all from that structure and any moments, with no further search. Spin–orbit coupling is left out unless it's named. The interpolated bands were cut into sheets at a row of energies, for a thermal mean at 295 K, and Chambers's formula was summed over the electrons' semiclassical orbits on them, without magnetic breakdown. Except in any section on phonons, the scattering isn't calculated. Every state is assumed to have either the same mean free path λ or the same relaxation time, whose size then cancels from the weak-field Hall coefficient. In r²SCAN, PBEsol and LAK the sheets are the program's coarser ones, since the run with the usual ones failed. The Hall tensors for assumed scattering in r²SCAN, PBEsol and LAK, at 295 K, and any bands' parts of them, come instead from further runs, in which our own code summed the weak-field limit of Chambers's formula over the sheets' triangles, with no orbits. Those sheets were cut at the usual accuracy, though in r²SCAN, PBEsol and LAK without the program's optional refinement.", "definitions": "The Hall tensor R is that of E = (R B) × J, and is negative for electrons. Its mean is a third of its trace. The Hall density is 1/|eR|, from that mean, and counts the carriers only for a single round pocket. ρλ is the resistivity times an equal path, and its mean is that of the mean conductivity. The Hall mobility is the size of the mean R over the mean resistivity, so in an anisotropic metal it mixes directions. It's left out where the anisotropy is extreme, or puts it above the mobility for every choice of axes. The ballistic conductance is per area of the named plane. x lies along a, y in the plane of a and b, and z at right angles to both.", "tests": "Our tests, as shares of a Hall tensor's largest component (or of 0.5e-10 m³/C, if that is more), for assumed scattering: in the main method, finer meshes and sheets moved about 4,000 metals' tensors at 0 K by a median 0.3%, about one in 100 by over 10%, and the worst by 56%. Our own sum over the triangles stands in for the orbits where the usual sheets failed, where ρλ differs over tenfold between directions, or where the tensors at 0 and 295 K lie very far apart. In PBEsol, VASP with BoltzTraP2 repeated 131 cells of up to 8 atoms within a median 2.5% for equal paths and 5% for equal times, though a tenth were over about 20% off, and the worst 73%. The finer settings moved the mean transverse magnetoresistance at 100 T nm by a median 0.3% of itself and up to 20%, where it's over 0.001%. HSE06's k-mesh is twice as coarse as the others', and neither it nor the phonons' meshes were tested.", "lab_check": "Our Hall coefficients missed their lab check, which was fixed beforehand for equal paths. In 15 nonmagnetic compounds at room temperature, two of them silicides and none an aluminide, the main method's differed from the measured ones by a median 59%, with one sign wrong, and 5 of 14 elements' signs were wrong too. For equal times the compounds' differed by 57%, with no sign wrong. With the phonons' own scattering they differed by 39%, with no sign wrong, in the 14 that gave a value. Most of the measurements are of films or were read off figures, and three doubtful ones were left out. Other studies of three of our worst misses, which we looked for only afterwards, differ from those used by up to tenfold and lie nearer to ours, so these figures may overstate our errors up to twofold.", "series": ["Crystals in Pm-3m with 3 Ir and 1 X in the primitive cell: Hall coefficients"], "doubts": ["Some of these results are doubtful; see the notes after them."], "with_the_phonons'_scattering": {"method": "The linearised Boltzmann equation was solved at 295 K, at each functional's own 0 K lattice and without spin–orbit coupling, with harmonic phonons and their couplings from density-functional perturbation theory. It leaves out thermal expansion, anharmonicity, defects and all other scattering. The mean free path is ρλ over the resistivity, averaged over three axes.", "by_method": {"r²SCAN": {"Hall_coefficient_1e-10_m3_C": 3.86, "resistivity_uohm_cm": 10.6, "mean_free_path_nm": 7.99, "Hall_mobility_cm2_V_s": 37.0, "cell_lengths_A": [3.943, 3.943, 3.943]}, "PBEsol": {"Hall_coefficient_1e-10_m3_C": 3.73, "resistivity_uohm_cm": 10.7, "mean_free_path_nm": 7.32, "Hall_mobility_cm2_V_s": 35.0, "cell_lengths_A": [3.924, 3.924, 3.924]}, "RPBE": {"Hall_coefficient_1e-10_m3_C": 3.92, "resistivity_uohm_cm": 12.6, "mean_free_path_nm": 6.56, "Hall_mobility_cm2_V_s": 31.0, "cell_lengths_A": [3.988, 3.988, 3.988]}}, "the_resistivity's_lab_check": "This method missed its lab check. At room temperature the main method differed from the measured phonon-limited resistivities of 10 compounds by a factor of 1.6 on average (7 too low). Studies of one compound can differ by 70%. It differed from 16 less certain values, most of which include defects' resistance, by a factor of 1.9 on average (15 too low)."}, "Hall_coefficient_at_295_K_for_assumed_scattering_1e-10_m3_C": {"r²SCAN": {"equal_mean_free_paths": 1.77, "equal_relaxation_times": 2.12}, "PBEsol": {"equal_mean_free_paths": 1.68, "equal_relaxation_times": 2.08}, "LAK": {"equal_mean_free_paths": 1.89, "equal_relaxation_times": 2.21}, "HSE06": {"equal_mean_free_paths": 2.31, "equal_relaxation_times": 3.11}, "r²SCAN with spin–orbit coupling": {"equal_mean_free_paths": 1.69, "equal_relaxation_times": 2.27}}, "its_mean_for_equal_paths": {"sign": "All 5 methods with a value have it positive, though they share that assumption.", "range_across_methods_1e-10_m3_C": 0.63, "as_percent_of_their_mean_size": 34.0}, "from_that_mean": {"r²SCAN": {"sign": "as of holes", "Hall_density_1e22_per_cm3": 3.52, "Hall_density_per_atom": 0.539, "Hall_mobility_for_each_nm_of_path_cm2_V_s": 2.1}, "PBEsol": {"sign": "as of holes", "Hall_density_1e22_per_cm3": 3.72, "Hall_density_per_atom": 0.57, "Hall_mobility_for_each_nm_of_path_cm2_V_s": 2.12}, "LAK": {"sign": "as of holes", "Hall_density_1e22_per_cm3": 3.31, "Hall_density_per_atom": 0.507, "Hall_mobility_for_each_nm_of_path_cm2_V_s": 2.13}, "HSE06": {"sign": "as of holes", "Hall_density_1e22_per_cm3": 2.71, "Hall_density_per_atom": 0.415, "Hall_mobility_for_each_nm_of_path_cm2_V_s": 2.4}, "r²SCAN with spin–orbit coupling": {"sign": "as of holes", "Hall_density_1e22_per_cm3": 3.69, "Hall_density_per_atom": 0.565, "Hall_mobility_for_each_nm_of_path_cm2_V_s": 1.88}}, "by_band_in_r²SCAN_for_equal_paths": {"about": "The bands near the Fermi level, upwards in energy, but for those with next to no part. Two that a screw axis sticks together on a face of the zone count as one.", "bands": [{"percent_of_the_conductivity": 0.1, "part_of_the_mean_Hall_coefficient_1e-10_m3_C": 0.016}, {"percent_of_the_conductivity": 1.8, "part_of_the_mean_Hall_coefficient_1e-10_m3_C": 0.195}, {"percent_of_the_conductivity": 6.4, "part_of_the_mean_Hall_coefficient_1e-10_m3_C": 0.291}, {"percent_of_the_conductivity": 10.3, "part_of_the_mean_Hall_coefficient_1e-10_m3_C": 0.476}, {"percent_of_the_conductivity": 23.1, "part_of_the_mean_Hall_coefficient_1e-10_m3_C": 0.668}, {"percent_of_the_conductivity": 44.6, "part_of_the_mean_Hall_coefficient_1e-10_m3_C": 0.819}, {"percent_of_the_conductivity": 13.6, "part_of_the_mean_Hall_coefficient_1e-10_m3_C": -0.69}]}, "magnetoresistance": {"about": "The rise of the resistivity in a field, in % and to no finer than 0.001, for equal paths. It depends only on the field times the path. A mean is over fields and currents along x, y and z. These values have no lab check.", "transverse_mean": {"r²SCAN": {"100 T nm": 0.87, "1000 T nm": 29.0}, "PBEsol": {"100 T nm": 0.94, "1000 T nm": 31.0}, "LAK": {"100 T nm": 0.94, "1000 T nm": 29.0}, "HSE06": {"100 T nm": 0.51, "1000 T nm": 21.0}, "r²SCAN with spin–orbit coupling": {"100 T nm": 0.62, "1000 T nm": 27.0}}, "longitudinal_mean": {"r²SCAN": {"100 T nm": 0.39, "1000 T nm": 7.4}, "PBEsol": {"100 T nm": 0.43, "1000 T nm": 7.2}, "LAK": {"100 T nm": 0.42, "1000 T nm": 7.8}, "HSE06": {"100 T nm": 0.23, "1000 T nm": 5.6}, "r²SCAN with spin–orbit coupling": {"100 T nm": 0.25, "1000 T nm": 6.0}}}, "Fermi_surface": {"r²SCAN": {"rho_lambda_1e-16_ohm_m2": 8.45, "mean_speed_1e5_m_s": 6.26, "ballistic_conductance_1e15_S_m2": {"(001)": 0.905, "(110)": 0.874, "(111)": 0.882}}, "PBEsol": {"rho_lambda_1e-16_ohm_m2": 7.93, "mean_speed_1e5_m_s": 5.8, "ballistic_conductance_1e15_S_m2": {"(001)": 0.961, "(110)": 0.933, "(111)": 0.941}}, "LAK": {"rho_lambda_1e-16_ohm_m2": 8.87, "mean_speed_1e5_m_s": 6.22, "ballistic_conductance_1e15_S_m2": {"(001)": 0.864, "(110)": 0.831, "(111)": 0.839}}, "HSE06": {"rho_lambda_1e-16_ohm_m2": 9.63, "mean_speed_1e5_m_s": 7.74, "ballistic_conductance_1e15_S_m2": {"(001)": 0.784, "(110)": 0.765, "(111)": 0.787}}, "r²SCAN with spin–orbit coupling": {"rho_lambda_1e-16_ohm_m2": 8.98, "mean_speed_1e5_m_s": 5.38, "ballistic_conductance_1e15_S_m2": {"(001)": 0.845, "(110)": 0.825, "(111)": 0.828}}}, "at_0_K": {"Hall_coefficient_1e-10_m3_C": {"r²SCAN": {"equal_mean_free_paths": 1.82, "equal_relaxation_times": 2.04}}, "largest_change_of_a_component_with_finer_meshes_and_sheets_in_r²SCAN": {"equal_mean_free_paths": {"1e-10_m3_C": 0.006, "percent_of_the_largest_component": 0.3}, "equal_relaxation_times": {"1e-10_m3_C": 0.002, "percent_of_the_largest_component": 0.1}}}, "copper_calculated_likewise": {"Hall_coefficient_at_295_K_1e-10_m3_C": {"with_the_phonons'_scattering": {"r²SCAN": -0.399, "PBEsol": -0.389, "RPBE": -0.477}, "equal_mean_free_paths": {"r²SCAN": -0.357, "PBEsol": -0.358, "LAK": -0.35, "HSE06": -0.375}, "equal_relaxation_times": {"r²SCAN": -0.452, "PBEsol": -0.453, "LAK": -0.444, "HSE06": -0.472}}, "transverse_magnetoresistance_at_100_T_nm_percent": {"r²SCAN": 0.027, "PBEsol": 0.027, "LAK": 0.027, "HSE06": 0.028}}, "structure_in_r²SCAN": {"conventional_cell": {"lengths_A": [3.9425, 3.9425, 3.9425], "angles_deg": [90.0, 90.0, 90.0]}, "primitive_vectors_A": [[3.9425, 0.0, 0.0], [0.0, 3.9425, 0.0], [0.0, 0.0, 3.9425]], "fractional_sites": [["Hf", 0.0, 0.0, 0.0], ["Ir", 0.0, 0.5, 0.5], ["Ir", 0.5, 0.0, 0.5], ["Ir", 0.5, 0.5, 0.0]]}, "notes_on_the_results": {"doubts": ["In HSE06 the program warned of a possible lower state, with a gap or unpaired spins, though true metals can get that warning too. None was searched for."]}, "run_times": ["r²SCAN relaxation of the crystal, with a search for lower electronic states, in our DFT code (4 atoms): 28 s on 32 vCPUs (AMD EPYC).", "r²SCAN Fermi sheets at 295 K, with their orbits in a magnetic field, in our DFT code, in which at least one calculation stopped for want of memory: 46 s on 16 vCPUs (Intel Xeon).", "r²SCAN Fermi sheets at 295 K, with their orbits in a magnetic field, in our DFT code (4 atoms): 75 s on 16 vCPUs (AMD EPYC).", "r²SCAN Fermi sheets at 0 K, with their orbits in a magnetic field, in our DFT code, 2 runs (4 atoms): 25 to 39 s each on 16 vCPUs (AMD EPYC, AMD EPYC 9755).", "PBEsol Fermi sheets at 295 K, with their orbits in a magnetic field, in our DFT code, in which at least one calculation stopped for want of memory: 22 s on 16 vCPUs (AMD EPYC).", "PBEsol Fermi sheets at 295 K, with their orbits in a magnetic field, in our DFT code (4 atoms): 41 s on 16 vCPUs (AMD EPYC).", "LAK Fermi sheets at 295 K, with their orbits in a magnetic field, in our DFT code, in which at least one calculation stopped for want of memory: 117 s on 16 vCPUs (Intel Xeon).", "LAK Fermi sheets at 295 K, with their orbits in a magnetic field, in our DFT code (4 atoms): 48 s on 16 vCPUs (Intel Xeon).", "HSE06 Fermi sheets at 295 K, with their orbits in a magnetic field, in our DFT code (4 atoms): 90 s on 16 vCPUs (AMD EPYC 9755).", "r²SCAN with spin–orbit coupling Fermi sheets at 295 K, with their orbits in a magnetic field, in our DFT code (4 atoms): 257 s on 16 vCPUs (AMD EPYC 9755).", "r²SCAN phonons and their Hall coefficient, in our DFT code (4 atoms): 1,211 s on 32 vCPUs (AMD EPYC 9755).", "PBEsol relaxation of the crystal, with a search for lower electronic states, in our DFT code (4 atoms): 33 s on 32 vCPUs (Intel Xeon).", "PBEsol phonons and their Hall coefficient, in our DFT code (4 atoms): 300 s on 32 vCPUs (AMD EPYC).", "RPBE relaxation of the crystal, with a search for lower electronic states, in our DFT code (4 atoms): 40 s on 32 vCPUs (Intel Xeon).", "RPBE phonons and their Hall coefficient, in our DFT code (4 atoms): 777 s on 32 vCPUs (Intel Xeon).", "r²SCAN Fermi sheets at 295 K, for the sum over their triangles, in our DFT code (4 atoms): 62 s on 16 vCPUs (Intel Xeon).", "PBEsol Fermi sheets at 295 K, for the sum over their triangles, in our DFT code (4 atoms): 45 s on 16 vCPUs (Intel Xeon).", "LAK Fermi sheets at 295 K, for the sum over their triangles, in our DFT code (4 atoms): 30 s on 16 vCPUs (AMD EPYC)."]}